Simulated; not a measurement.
{"formula": "BaCO3", "space_group": "Pnma", "property": "point defect", "of": {"defect": "Pr on Ba's site"}, "method": {"name": "r²SCAN supercell at one k-point, searched from several starting structures in PBEsol, relaxed in VASP, given its energies by single points in our DFT code, corrected for its size, and set against HSE06's band edges, with the 4f electrons of Pr held in the core, as many as Pr³⁺ has", "program": "VASP 6.6.1 for the supercells' structures, with our DFT code for their energies, our DFT code for the band edges and the permittivity, and pydefect 0.10.1 for the correction", "known_error": "This sort of defect wasn't checked systematically, but donors' levels deeper than 0.1 eV were 0.4 eV from measured ones on average, and anion vacancies' 0.6 eV; any level at which the 4f shell of Pr gains or loses an electron is missing, and so is any charge that needs one; formation energies were 0.5 eV off for Schottky and Frenkel pairs, nearly all in halides, and a like calculation of neutral oxygen vacancies was 0.8 eV off. All those tests but the oxygen vacancies' had VASP's energies for the supercells, and not our DFT code's. The cells weren't relaxed again in our DFT code, which would usually change the energies only slightly."}, "notes": ["Charges from +1 to −1 were calculated, in a supercell of 80 atoms whose images lie 11.0 Å apart. There, at one mean-value k-point, away from Γ, VASP relaxed eleven defect structures with PBEsol, and then, with r²SCAN, the best at each charge that the defect held. A relaxation stops, often at its first step in the second functional, once it is predicted to gain under 4 meV more in the first or 8 meV in the second, and that gain is counted. One that runs out of steps may have up to 50 meV left. The size correction (after Kumagai and Oba) uses a static permittivity of 6.9 to 7.8 by axis.", "The competing phases have Pr only as trivalent, so a real phase with another valence could raise the defect's least cost.", "The 4f electrons of Pr are held in the core, so any band edge, level or trapping that they would bring is left out.", "This Pr has its usual valence at a charge of +1, so at −1 the last electrons may be trapped on the host's atoms beside it. Only the nearest neighbours are listed, so longer bonds may be left out. HSE06 often makes so wide a gap too narrow, by a few tenths of an eV or, in the widest, by over 2 eV, so levels may lie further from one edge or both than is given, and one just inside the true gap may be missed. The edges' error also passes into the formation energies of charged states, and of those with a shallow or localised carrier.", "The remaining notes are on the crystal's structure and ground state.", "The gap in r²SCAN is typically 20 to 30% too narrow, by our tests."], "caution": "Some of these results are doubtful; see the notes after them.", "values": {"host_band_gap_eV": 6.27, "stable_charges": [1], "further_charges_may_be_stable": true, "transition_levels": [], "formation_energy_with_fermi_level_at_valence_band_top_eV": {"+1": -2.91}, "formation_energy_with_fermi_level_in_mid_gap_eV": 0.22, "growth_for_these_energies": {"favours_the_defect": "most", "chemical_potentials_from_elements_at_0_K_eV": {"Pr": -5.38, "Ba": -4.58}, "in_equilibrium_with": ["elemental C", "solid Pr₂(CO₃)₃ (structure by analogy)", "solid Pr₂O₂(CO₃) (structure by analogy)"]}}, "structure": {"cell": {"a": 6.396, "b": 5.332, "c": 8.948}, "sites": [["Ba", "4c", 0.2458, 0.25, 0.0838], ["C", "4c", 0.0823, 0.25, 0.7441], ["O", "4c", 0.0892, 0.25, 0.6001], ["O", "8d", 0.0825, 0.0406, 0.8163]], "relaxed_in": "r²SCAN", "starting_structure": "a measured one from the Crystallography Open Database"}, "ground_state": {"method": "r²SCAN", "program": "our DFT code", "energy_above_hull_meV_per_atom": 0, "magnetic_order": "none"}, "notes_on_the_results": {"notes": ["Aligned by the mean electrostatic potential, HSE06's valence-band top lies 0.88 eV below r²SCAN's, and its conduction-band bottom 0.43 eV above r²SCAN's, whose gap is 4.96 eV with the supercell's settings. Unless it is said below, a deep level stays put while those edges move, so its depth changes by that edge's shift.", "The formation energies and levels are from single points in our DFT code with r²SCAN, at the same k-point, on the structures that VASP relaxed: the perfect cell's and the defect's at charges of +1, 0 and −1. The elements' energies are our DFT code's too, as the chemical potentials are. The structures, the spins and the orbitals that decide which states count are VASP's. So are r²SCAN's own gap and band edges above. Our DFT code holds the 4f electrons of Pr in the core too, with an f projector that was set by agreement with VASP.", "At a charge of +1, it has 9 O at 2.51 to 2.65 Å and 3 C at 3.02 Å, where Ba had 9 O at 2.74 to 2.87 Å and 3 C at 3.22 Å. At a charge of −1, it has 9 O at 2.33 to 2.77 Å and 3 C at 2.82 to 3.14 Å, where Ba had 9 O at 2.74 to 2.87 Å and 3 C at 3.22 Å, and 2 C atoms have moved 0.8 Å off their sites.", "At a charge of −1, but for the move of the conduction-band bottom to HSE06's, electrons are bound hardly more deeply than in the perfect crystal, if at all, and may lie on the host. So that charge isn't counted. Whether a charge more negative than +1 is stable isn't known, since that turns on an energy that this method can't give.", "These numbers aren't settled, and are only for information. With the Fermi level at the valence-band top, the formation energy came out at 2.49 eV at a charge of 0 and 6.80 eV at −1. Counted from the valence-band top, the runs put the level (+1/−1) at 4.86 eV.", "O₂ is taken as no richer than at 1000 K and 1 bar, and all else is at 0 K. With the Fermi level less than 2.91 eV above the valence-band top its energy is below zero, so it would form until it had pushed the Fermi level back."]}, "run_times": {"this_property": ["Our DFT code, r²SCAN single point, 2 runs: 11 s (20 atoms, 36 k-points) and 48 s (80 atoms, 1 k-point) on 4 vCPUs.", "Our DFT code, r²SCAN single point, 3 runs (80 atoms, 1 k-point): from 13 s (charged cell) to 23 s (spin-polarised) on 16 vCPUs (Intel Xeon), summing to 52 s.", "Our DFT code, HSE06 single point (20 atoms, 24 k-points): 39 s on 16 vCPUs (AMD EPYC).", "Our DFT code, r²SCAN single point with band energies (20 atoms, 90 k-points, bands at 4 k-points): 13 s on 4 vCPUs (AMD EPYC).", "Our DFT code, r²SCAN DFPT Γ-point phonons, permittivity and Born charges with their ground state (20 atoms, 36 k-points, further k-points of its own for the field's response): 31 s on 16 vCPUs (AMD EPYC).", "pydefect, finite-size charge corrections, 11 runs: 2 to 3 s each on 4 vCPUs, summing to 24 s.", "Its runs, timed or not, include those on the perfect crystal, and any on an element, but not those behind its hull of competing phases."]}}